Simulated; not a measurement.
{"formula": "K3Mg20In14", "space_group": "Pm-3m", "property": "plasma frequency and Fermi velocity", "method": {"name": "r²SCAN", "program": "The DFT code and BoltzTraP2 26.3.1", "known_error": "In our tests on 28 metals, its plasma frequencies missed the measured ones by 13% in the median and were mostly too high, most of all in the magnets Fe and FeSn, at 1.7 and 2.6 times the measured."}, "notes": ["BoltzTraP2 interpolated the bands from 489 irreducible k-points. The sums over the Fermi surface are at 300 K, without spin–orbit coupling. The plasma frequency is Drude's, unscreened. All electrons are taken to have one mean free path λ, which isn't calculated. Correlations that make electrons heavier are left out."], "values": {"plasma_frequency_eV": 2.42, "rms_fermi_velocity_1e5_m_per_s": 5.53, "resistivity_times_mean_free_path_1e-16_ohm_m2": 50.4}, "structure": {"cell": {"a": 9.738}, "sites": [["K", "3c", 0, 0.5, 0.5], ["Mg", "8g", 0.3256, 0.3256, 0.3256], ["Mg", "12i", 0, 0.2361, 0.2361], ["In", "1a", 0, 0, 0], ["In", "1b", 0.5, 0.5, 0.5], ["In", "12j", 0.5, 0.1514, 0.1514]], "relaxed_in": "r²SCAN", "starting_structure": "a measured one from the Crystallography Open Database"}, "ground_state": {"method": "r²SCAN", "program": "dft", "energy_above_hull_meV_per_atom": 0, "magnetic_order": "none"}, "notes_on_the_results": {"notes": ["On their own k-mesh, these sums have 0.18 states per eV and atom at the Fermi level."]}, "run_times": {"this_property": ["r²SCAN single point with band energies, 11 runs (37 atoms, 54 k-points): from 16 s (bands at 10 k-points) to 4.3 min (bands at 320 k-points) on 16 vCPUs, summing to 24 min.", "BoltzTraP2, band interpolation and Boltzmann transport, 6 runs (37 atoms): from 2 s (10 bands, 10 irreducible k-points) to 10 s (11 bands, 489 irreducible k-points) on 4 vCPUs (AMD EPYC), summing to 25 s.", "Together these used 6.5 vCPU-hours."]}}